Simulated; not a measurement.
{"formula": "CuAu8Ge2", "space_group": "C2/m", "property": "optical response and colour of a metal", "method": {"name": "r²SCAN", "program": "dft", "known_error": "In our tests on 21 metals, its reflectance near 633 nm missed the measured one by 4 percentage points in the median, but by 19 to 28 in copper, TiN and AuAl₂, and in an earlier test by 38 in VN."}, "notes": ["The spectrum is that of independent particles, without local fields or spin–orbit coupling. The free electrons' damping isn't calculated, but taken as 0.1 eV. The transitions between bands are smeared by 0.1 eV, and their lifetimes, which would smooth peaks and dips, are left out.", "A reflectance is a flat surface's at normal incidence, and the colour is that of its mirror reflection in daylight. They and ε are means over polarisations. The film is free-standing and has that mean ε, and the sunlight is AM1.5G. The sphere is far smaller than the wavelength, and a value for a range is a mean over photon energy.", "r²SCAN puts the filled d bands of Au too high, so any transitions from them begin too low, in a true metal by some tenths of an eV.", "The lowest plasmon is taken as the first energy at which ε₁ rises through zero with an ε₂ under 2, or under 5 if that zero is sharp."], "values": {"unscreened_plasma_energy_of_free_electrons_eV": 5.54, "least_unscreened_plasma_energy_over_polarisations_eV": 5.19, "polarisation_of_plasmon_and_onset": "none, as they are those of the mean ε", "lowest_plasmon_eV": null, "interband_onset_eV": null, "reflectance_percent": {"450 nm": 61, "550 nm": 66, "633 nm": 69, "650 nm": 69}, "permittivity_at_633_nm": {"ε1": -13, "ε2": 20}, "interband_ε2": {"0.5 eV": 92, "0.75 eV": 74, "1 eV": 52, "1.25 eV": 38, "1.5 eV": 29, "2 eV": 19, "3 eV": 11, "5 eV": 5.7}, "plasmonic_quality_−ε1/ε2_at_633_nm": 0.67, "colour_CIELAB": {"L*": 85, "a*": 1, "b*": 5, "C*": 5}, "sunlight_absorbed_by_an_opaque_piece_percent": 29, "daylight_through_a_10_nm_film_percent": 24, "width_of_hyperbolic_range_eV": 0.0, "absorption_of_a_small_sphere_in_water_um2_per_um3": {"400 to 700 nm": 16, "700 to 1350 nm": 3.4}, "mean_interband_ε2_from_800_to_2500_nm": 55}, "structure": {"cell": {"a": 8.088, "b": 10.738, "c": 4.924, "beta": 115.7}, "sites": [["Cu", "2a", 0, 0, 0], ["Au", "4g", 0, 0.2774, 0], ["Au", "4i", 0.2811, 0, 0.8656], ["Au", "8j", 0.1924, 0.3669, 0.6223], ["Ge", "4h", 0, 0.1476, 0.5]], "relaxed_in": "r²SCAN", "starting_structure": "a calculated one from the Alexandria database"}, "ground_state": {"method": "r²SCAN", "program": "dft", "energy_above_hull_meV_per_atom": 98, "magnetic_order": "none"}, "notes_on_the_results": {"notes": ["The free electrons' plasma energy is 5.54 eV (5.7 along b, 5.7 at 32° from c and 5.2 at 58° from a). The mean ε₁ first rises through zero at 10.69 eV, but with an ε₂ of 2.2 that is too damped to count as a plasmon. With such a loss a zero counts only if its width is under a fifth of its energy, and this one's width is 9.84 eV. The mean ε has no plasmon up to 22 eV.", "The mean ε₂ of the transitions between bands is already over 1 at 0.3 eV, the lowest energy that is looked at, so no onset is given.", "At 633 nm, by axis, ε is −22 + 17i along b, −10 + 22i at 8° from c and −7.9 + 20i nearly perpendicular to the bc plane. Depending on the polarisation, the reflectance runs from 63 to 79%, a contrast of 16 points.", "The absorption of a small sphere of it in water has no strong, clear peak between 0.5 and 5 eV, but rises to 85 μm² per μm³ by 5 eV. The sphere's plasmon needs ε₁ near −3.5 and a small ε₂."]}, "run_times": {"this_property": ["r²SCAN single point with independent-particle optics (11 atoms, 324 k-points, 159 bands, k·p interpolation between the k-points): 58 s on 16 vCPUs (AMD EPYC)."]}}